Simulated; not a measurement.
{"formula": "Fe2NiGa", "space_group": "I4/mmm", "property": "magnetic ground state among collinear orders", "method": {"name": "r²SCAN", "program": "dft", "known_error": "On metals of V to Ni other than oxides and halides in our tests, it told rightly whether a magnet has a net moment or is an antiferromagnet in 82 of 96, made strong magnets' net moments 14% too large on average, and gave moments to 13 of 22 that have no magnetic order. Its competing phases and elements may have used any of our builds. Put on one zero, their energies agreed within 0.13 meV per atom in nine of ten, but about one magnetic run in fifty ended in another state."}, "notes": ["The moments are spins alone, and a site's is that within a sphere whose radius is about 0.4 of its atom's shortest bond.", "Moments that are too large can reverse the polarisation's sign, as they do in iron.", "r²SCAN puts the magnetic metals Cr, Fe and Co too low in energy beside many of their compounds, so one that has been made can seem unstable, most of all where that element is among its competing phases.", "In our tests r²SCAN made most magnetic metals' net moments too large, a few by over half. A weak moment can be several times too large, and even a large one may not be real."], "caution": "Some of these results are doubtful; see the notes after them.", "structure": {"cell": {"a": 3.521, "c": 7.674}, "sites": [["Fe", "4d", 0, 0.5, 0.25], ["Ni", "2a", 0, 0, 0], ["Ga", "2b", 0, 0, 0.5]], "relaxed_in": "r²SCAN", "starting_structure": "a calculated one from the Alexandria database"}, "values": {"magnetic_order": "ferromagnetic", "kind_of_order_is_decided_in_this_method": true, "net_moment_μB_per_formula_unit": 5.54, "magnetisation_T": 1.36, "site_moments_μB": {"Fe": 2.75, "Ni": 0.43, "Ga": -0.1}, "spin_polarisation_at_fermi_level_percent": -69, "list_of_orders": [{"order": "parallel spins", "energy_meV_per_magnetic_atom": 0}, {"order": "spins opposed in none of the Fe–Fe pairs at 2.48 Å and half at 3.85 Å", "energy_meV_per_magnetic_atom": 17.8}, {"order": "spins opposed in none of the Fe–Fe pairs at 2.48 Å and all at 3.85 Å", "energy_meV_per_magnetic_atom": 61}, {"order": "spins opposed in half of the Fe–Fe pairs at 2.48 Å and half at 3.85 Å", "energy_meV_per_magnetic_atom": 200}, {"order": "spins opposed in all of the Fe–Fe pairs at 2.48 Å and all at 3.85 Å", "energy_meV_per_magnetic_atom": 546}]}, "measured": ["Measured on Fe2NiGa (inverse Heusler, Hg2CuTi type, F-43m): saturation moment per atom 1.222 μB (SQUID magnetometry)."], "ground_state": {"method": "r²SCAN", "program": "dft", "energy_above_hull_meV_per_atom": 66}, "notes_on_the_results": {"notes": ["By their coarse meshes of k-points, the list's energies can be several meV off.", "The polarisation is averaged over about 0.1 eV, and is negative since it favours the minority spin.", "Another structure of this formula, one from OQMD in space group F-43m, lies 38 meV per atom below the crystal.", "This is the lowest state found from 12 collinear starts. The list's distances and energies, per Fe, are from rougher runs with fewer k-points, on the structure relaxed from parallel spins. With the two compared states relaxed and with the full k-points, the best other state lies 15.4 meV per Fe higher. The best other state turns over less often than the simplest orders do, as with two layers up and two down, or unevenly, as with one spin in four. Against parallel spins, the lowest of the simplest lies at +57 meV per Fe with the full k-points. The list leaves out further states, from +220 up."]}}